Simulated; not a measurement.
{"formula": "CrTa2Se2S4", "space_group": "R3m", "property": "electric field gradients and quadrupole couplings", "method": {"name": "r²SCAN+rVV10", "program": "dft", "known_error": "In our tests on 74 crystals, none a known magnet or with a U, 83 quadrupole couplings lay typically 10% from the measured ones, but small ones can be far off, and in four salts with nearly degenerate d orbitals Fe's Mössbauer splittings were mostly 1.6 to 3 times too large."}, "notes": ["The gradients are for atoms at rest. Vzz is the tensor's principal value of largest size. A coupling is the size of eQVzz/h, for the isotope's tabulated quadrupole moment Q (Stone, IAEA, INDC(NDS)-0833, 2021). A site's number counts its element's sites in the structure's order.", "Spin–orbit coupling is left out, which can move the gradients at and beside Ta. In our tests it moved some heavy elements' by next to nothing, and Bi's in Bi₂Se₃ by over half.", "The gradients are those of the magnetic state, whose order, uneven filling of the orbitals or slight distortion can give a site a gradient or an asymmetry that the structure's symmetry forbids. Where it makes a site's atoms differ, the largest is given. An NQR line leaves out the hyperfine field of that order, which would split it.", "The remaining notes are on the crystal's structure and ground state.", "Without a U, r²SCAN+rVV10 can turn an insulating sulfide or selenide with moments into a metal, as r²SCAN did GaV₄S₈ in our tests, though most such metals had no gap in HSE06 either.", "r²SCAN+rVV10 can give a metal moments that are too large, or that the real one lacks, and can choose the wrong order."], "values": {"sites": {"Cr": {"Vzz_1e21_V_per_m2": -4.43, "asymmetry": 0.71, "isotope": "53Cr", "quadrupole_coupling_size_MHz": 16.1, "highest_NQR_line_MHz": 8.68}, "Ta1": {"Vzz_1e21_V_per_m2": -16.3, "asymmetry": 0.01, "isotope": "181Ta", "quadrupole_coupling_size_MHz": 1247, "highest_NQR_line_MHz": 267}, "Ta2": {"Vzz_1e21_V_per_m2": -16.6, "asymmetry": 0.01, "isotope": "181Ta", "quadrupole_coupling_size_MHz": 1270, "highest_NQR_line_MHz": 272}, "Se1": {"Vzz_1e21_V_per_m2": -12.2, "asymmetry": 0.09}, "Se2": {"Vzz_1e21_V_per_m2": -12.0, "asymmetry": 0.1}, "S1": {"Vzz_1e21_V_per_m2": -3.33, "asymmetry": 0.02, "Vzz_axis": "along c", "isotope": "33S", "quadrupole_coupling_size_MHz": 5.58, "highest_NQR_line_MHz": 2.79}, "S2": {"Vzz_1e21_V_per_m2": -3.5, "asymmetry": 0.02, "Vzz_axis": "along c", "isotope": "33S", "quadrupole_coupling_size_MHz": 5.88, "highest_NQR_line_MHz": 2.94}, "S3": {"Vzz_1e21_V_per_m2": -3.53, "asymmetry": 0.02, "Vzz_axis": "along c", "isotope": "33S", "quadrupole_coupling_size_MHz": 5.92, "highest_NQR_line_MHz": 2.96}, "S4": {"Vzz_1e21_V_per_m2": -3.26, "asymmetry": 0.02, "Vzz_axis": "along c", "isotope": "33S", "quadrupole_coupling_size_MHz": 5.47, "highest_NQR_line_MHz": 2.73}}}, "structure": {"cell": {"a": 3.319, "c": 56.325}, "sites": [["Cr", "3a", 0, 0, 0], ["Ta", "3a", 0, 0, 0.2217], ["Ta", "3a", 0, 0, 0.4451], ["Se", "3a", 0, 0, 0.3056], ["Se", "3a", 0, 0, 0.3611], ["S", "3a", 0, 0, 0.0841], ["S", "3a", 0, 0, 0.1395], ["S", "3a", 0, 0, 0.5274], ["S", "3a", 0, 0, 0.5827]], "relaxed_in": "r²SCAN+rVV10", "starting_structure": "a calculated one from the Alexandria database"}, "ground_state": {"method": "r²SCAN+rVV10", "program": "dft", "energy_above_hull_meV_per_atom": 70, "magnetic_order": "ferrimagnetic"}, "notes_on_the_results": {"notes": ["By Löwdin's projections, S1's p orbital along the axis of Vzz holds 1.55 electrons, and the two across it 1.45 each on average; S2's p orbital along the axis of Vzz holds 1.55 electrons, and the two across it 1.45 each on average; S3's p orbital along the axis of Vzz holds 1.55 electrons, and the two across it 1.45 each on average. These counts move charge from anions to cations, so they compare only between sites with like neighbours, and to about 0.03 electron. In our tests an imbalance of under 0.2 electron followed the gradient poorly.", "At Cr, Ta1, Ta2, Se1 and Se2, a coarser mesh of k-points may change the gradient by up to a quarter, or by 0.04 × 10²¹ V/m² where it is small.", "The remaining notes are on the crystal's structure and ground state.", "The crystal's relaxation began in space group P3m1 with 9 atoms in the primitive cell, and didn't keep that symmetry.", "Its opposed Cr and Ta moments are equal, as in an antiferromagnet, and it counts as ferrimagnetic only because no symmetry relates their sites."]}, "run_times": {"this_property": ["r²SCAN+rVV10 single point with electric field gradients, 2 runs (36 atoms, spin-polarised): 9.9 min (80 k-points) and 22 min (160 k-points) on 16 vCPUs (AMD EPYC).", "r²SCAN+rVV10 single point with electric field gradients, with its SCF unconverged (36 atoms, 80 k-points, spin-polarised): 22 min on 16 vCPUs (AMD EPYC).", "r²SCAN+rVV10 single point (36 atoms, 140 k-points, spin-polarised): 16 min on 16 vCPUs (AMD EPYC).", "Together these used 19 vCPU-hours."]}}